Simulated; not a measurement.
{"formula": "LaErS3", "space_group": "P2_1/m", "property": "relaxed structure and formation energy", "method": {"name": "r²SCAN", "program": "our DFT code", "known_error": "On compounds of trivalent lanthanides with 4f in the core in our tests, it missed measured volumes by 1.5% and five formation enthalpies by 0.1 eV per atom on average. Its competing phases and elements may have used any of our builds. Put on one zero, their energies agreed within 0.13 meV per atom in nine of ten, but about one magnetic run in fifty ended in another state."}, "notes": ["A learned potential took the relaxation's first steps, and DFT finished it. No distortion of lower symmetry was looked for, except any that an order of spins or orbitals brings, so the crystal may be unstable against one.", "The hull is built from a list of measured and predicted phases of these elements, in the same method. Most of those were relaxed by a learned potential and then loosely by DFT, which in a few left the potential's cell as it was.", "A label such as La1 counts that element's sites, in the structure's order.", "The formation energy is relative to double hcp La, hcp Er (taken without spin, though weak 5d moments would lower that metal by about 20 meV per atom in r²SCAN with 4f frozen) and orthorhombic S₈.", "Er is calculated as trivalent, with its 4f electrons held in the core, so their moment and levels are left out. Its PAW file is pslibrary's, regenerated with an added f projector that was set by agreement with VASP.", "Holding 4f in the core leaves false steps in formation energy from one lanthanide to the next. The energy above the hull mostly cancels these steps. A frozen 4f shell overstates the lanthanides' contraction. In our r²SCAN tests against measured cells, insulators' volumes were typically 2% too large with Pr or Nd and 1 to 2% too small with Dy to Tm, against 0.5% too large with Y, La or Lu."], "structure": {"cell": {"a": 11.081, "b": 4.005, "c": 21.63, "beta": 101.28}, "sites": [["La", "2e", 0.0913, 0.25, 0.3651], ["La", "2e", 0.1999, 0.25, 0.0362], ["La", "2e", 0.3096, 0.25, 0.2337], ["La", "2e", 0.6987, 0.25, 0.2659], ["Er", "2e", 0.0286, 0.25, 0.8499], ["Er", "2e", 0.1815, 0.25, 0.5465], ["Er", "2e", 0.447, 0.25, 0.9167], ["Er", "2e", 0.5221, 0.25, 0.587], ["S", "2e", 0.0358, 0.25, 0.2296], ["S", "2e", 0.1251, 0.25, 0.6622], ["S", "2e", 0.2538, 0.25, 0.8252], ["S", "2e", 0.3653, 0.25, 0.4647], ["S", "2e", 0.4556, 0.25, 0.1343], ["S", "2e", 0.4926, 0.25, 0.7193], ["S", "2e", 0.6422, 0.25, 0.0138], ["S", "2e", 0.6571, 0.25, 0.4021], ["S", "2e", 0.7469, 0.25, 0.6721], ["S", "2e", 0.7951, 0.25, 0.8648], ["S", "2e", 0.9133, 0.25, 0.5347], ["S", "2e", 0.9424, 0.25, 0.0575]], "relaxed_in": "r²SCAN", "before_relaxation": {"source": "a calculated one from the Materials Project", "space_group": "P2_1/m", "cell": {"a": 11.076, "b": 4.002, "c": 21.61, "beta": 101.32}, "sites": [["La", "2e", 0.0918, 0.25, 0.3652], ["La", "2e", 0.2001, 0.25, 0.0363], ["La", "2e", 0.3097, 0.25, 0.2338], ["La", "2e", 0.6986, 0.25, 0.2656], ["Er", "2e", 0.0283, 0.25, 0.8499], ["Er", "2e", 0.1813, 0.25, 0.5468], ["Er", "2e", 0.4471, 0.25, 0.9166], ["Er", "2e", 0.522, 0.25, 0.5869], ["S", "2e", 0.036, 0.25, 0.2296], ["S", "2e", 0.1248, 0.25, 0.6624], ["S", "2e", 0.2536, 0.25, 0.8254], ["S", "2e", 0.3656, 0.25, 0.4646], ["S", "2e", 0.4558, 0.25, 0.1344], ["S", "2e", 0.4925, 0.25, 0.7196], ["S", "2e", 0.6422, 0.25, 0.0137], ["S", "2e", 0.6574, 0.25, 0.402], ["S", "2e", 0.7468, 0.25, 0.6721], ["S", "2e", 0.7949, 0.25, 0.8647], ["S", "2e", 0.9128, 0.25, 0.5347], ["S", "2e", 0.9425, 0.25, 0.0573]]}}, "values": {"formation_energy_eV_per_atom": -2.478, "energy_above_hull_meV_per_atom": 0, "band_gap_eV": 1.06, "gap_is_direct": true, "least_direct_gap_eV": 1.06, "density_g_per_cm3": 5.68, "volume_Å3_per_atom": 23.53, "magnetic_order_without_4f_moments": "none", "dimensions_of_bonding": 3, "is_polar": false, "nearest_neighbours_Å": {"Er–S": 2.62, "La–S": 2.87}, "neighbours": {"La1 and La2": "8 S at 2.87 to 3.36 Å", "La3": "8 S at 2.93 to 3.02 Å", "La4": "8 S (7 at 2.93 to 3.07 and 1 at 3.51 Å) [1 more S at 3.96 Å]", "Er1 and Er3": "6 S at 2.62 to 2.81 Å [ErS₆ octahedron, angles 84 to 100°]", "Er2 and Er4": "7 S at 2.70 to 2.95 Å", "S1 and S3": "2 Er at 2.62 to 2.65 Å and 2 La at 2.87 to 3.02 Å", "S2, S6, S9 and S10": "1 Er at 2.67 to 2.94 Å and 4 La at 2.90 to 3.09 Å", "S4 and S8": "4 Er at 2.71 to 2.95 Å and 1 La at 3.07 to 3.36 Å", "S5": "2 Er at 2.62 Å (100° apart) and 3 La (1 at 2.93, 1 at 3.19 and 1 at 3.51 Å)", "S7": "3 Er (1 at 2.70 and 2 at 2.80 Å) and 2 La at 3.00 Å", "S11": "3 Er (2 at 2.73 and 1 at 2.93 Å) and 2 La at 2.96 Å", "S12": "2 Er at 2.81 Å and 3 La (1 at 2.98 and 2 at 3.06 Å)"}, "shortest_distances_of_other_pairs_Å": {"Er–Er": 3.7, "La–Er": 3.85}, "lowest_mixture_of_other_formulas": [{"formula": "LaEr3S6", "space_group": "P2_1/m", "share_of_atoms": 0.667, "formation_energy_eV_per_atom": -2.455, "structure_is_from": "the Materials Project"}, {"formula": "La2S3", "space_group": "Pnma", "share_of_atoms": 0.333, "formation_energy_eV_per_atom": -2.517, "structure_is_from": "the Materials Project"}], "energy_above_that_mixture_meV_per_atom": -2}, "measured": ["Measured on LaErS3 (Pnma): band gap 1.6 eV (diffuse reflectance).", "Measured on LaErS3 (Pnma): volume 23.38 Å³/atom (193 K, diffraction)."], "notes_on_the_results": {"notes": ["Through its 8 S, each La shares faces with 3 to 5 La and 0 to 1 Er, edges with 0 to 2 La and 4 to 6 Er, and corners with 3 to 6 La and 2 to 5 Er. Through its 6 to 7 S, each Er shares faces with 0 to 1 La and 0 to 1 Er, edges with 4 to 6 La and 2 to 4 Er, and corners with 1 to 6 La and 1 to 4 Er.", "Another structure of this formula, a measured one (COD 4001293) in space group Pnma, lies 5 meV per atom below the crystal, which counts as a tie, and has nearly the same volume.", "The relaxed crystal is itself among the listed phases, one from the Materials Project, and the Materials Project or the COD lists a sample in its space group.", "No moments survive from a start with parallel spins.", "The band gap is direct, at Γ.", "At its size, the gap in r²SCAN is typically 20 to 40% too narrow, by our tests, and can be under half the real one."]}, "run_times": {"relaxation_and_ground_state": ["The learned potential PET-OMat, first guess at the structure, which DFT may not use (40 atoms): 17 s on 4 vCPUs (AMD EPYC).", "Our DFT code, r²SCAN single point, 2 runs (40 atoms): 17 s (12 k-points, spin-polarised) and 24 s (48 k-points) on 16 vCPUs (AMD EPYC).", "Our DFT code, r²SCAN relaxation (40 atoms, 24 k-points, 6 steps): 42 s on 16 vCPUs (AMD EPYC).", "Our DFT code, r²SCAN single point with band energies, 2 runs (40 atoms, 10 k-points): 13 s (bands at 5 k-points) and 38 s (bands at 42 k-points) on 16 vCPUs (AMD EPYC).", "Together these used 37 vCPU-minutes."]}}